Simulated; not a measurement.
{"formula": "KCu2Br2Cl", "space_group": "Cmcm", "property": "relaxed structure and formation energy", "method": {"name": "r²SCAN+rVV10", "program": "dft"}, "notes": ["A learned potential took the relaxation's first steps, and DFT finished it. No distortion of lower symmetry was looked for, except any that an order of spins or orbitals brings, so the crystal may be unstable against one.", "The hull is built from a list of measured and predicted phases of these elements, in the same method. Most of those were relaxed by a learned potential and then loosely by DFT, which in a few left the potential's cell as it was.", "In our tests the cohesive energies of 22 transition metals missed by 0.4 eV per atom on average, and a compound carries its elements' errors in proportion.", "The formation energy is relative to bcc K, fcc Cu, solid Br₂ and Cl₂ molecules.", "Our list of phases has no other structure of this formula, so none was compared.", "r²SCAN binds monovalent Cu in halides too weakly against divalent Cu and the metal, by 0.3 to 0.5 eV for each Cu atom in our tests against measurement. So it makes the real CuCl, CuBr and CuI unstable, and halides with less Cu too stable.", "r²SCAN+rVV10 puts Cu's and Ag's filled d levels too high, so such a compound's gap is typically 1 to 2 eV too narrow, and can close."], "values": {"formation_energy_eV_per_atom": -0.962, "energy_above_hull_meV_per_atom": 37, "cohesive_energy_eV_per_atom": 3.21, "band_gap_eV": 2.14, "gap_is_direct": false, "least_direct_gap_eV": 2.17, "density_g_per_cm3": 3.99, "volume_Å3_per_atom": 25.04, "magnetic_order": "none", "dimensions_of_bonding": 3, "is_polar": false, "nearest_neighbours_Å": {"Cu–Br": 2.4, "Cu–Cl": 2.45, "K–Br": 3.36}, "neighbours": {"K": "6 Br (4 at 3.36 and 2 at 3.38 Å) and 2 Cl at 3.36 Å", "Cu": "2 Br at 2.40 Å, 2 Cl at 2.45 Å and 2 Cu at 2.52 Å [CuBr₂Cl₂ tetrahedron, angles 94 to 121°]", "Br": "2 Cu at 2.40 Å (63° apart) and 3 K (2 at 3.36 and 1 at 3.38 Å)", "Cl": "4 Cu at 2.45 Å and 2 K at 3.36 Å"}, "lowest_mixture_of_other_formulas": [{"formula": "Cu3Br4", "space_group": "P-43m", "share_of_atoms": 0.583, "formation_energy_eV_per_atom": -0.405, "structure_is_from": "OQMD"}, {"formula": "KCl", "space_group": "Fm-3m", "share_of_atoms": 0.333, "formation_energy_eV_per_atom": -2.288, "structure_is_from": "the Materials Project"}, {"formula": "Cu", "share_of_atoms": 0.083}], "energy_above_that_mixture_meV_per_atom": 37}, "structure": {"cell": {"a": 9.638, "b": 12.369, "c": 5.042}, "sites": [["K", "4c", 0, 0.2173, 0.25], ["Cu", "8e", 0.3265, 0, 0], ["Br", "8g", 0.2043, 0.8647, 0.25], ["Cl", "4c", 0, 0.6035, 0.25]], "relaxed_in": "r²SCAN+rVV10", "before_relaxation": {"source": "a calculated one from the Alexandria database", "space_group": "Cmcm", "cell": {"a": 9.871, "b": 13.005, "c": 5.119}, "sites": [["K", "4c", 0, 0.2242, 0.25], ["Cu", "8e", 0.3235, 0, 0], ["Br", "8g", 0.2075, 0.8681, 0.25], ["Cl", "4c", 0, 0.5974, 0.25]]}}, "notes_on_the_results": {"notes": ["Through its 2 Br and 2 Cl, Cu shares edges with 3 Cu, and corners with 2 Cu (Cu–Cl–Cu 117°). That count leaves out K.", "No moments survive from a start with parallel spins.", "The band gap is indirect, from the zone-boundary point k = (0, 1, 0) to Γ. The least direct gap lies at Γ. Here k is in the reciprocal axes of the conventional cell."], "on_the_method": {"known_error": "On compounds with a large volume per atom in our tests, it missed measured formation enthalpies by 0.06 eV per atom and volumes by 1.7% on average. Its competing phases and elements may have used any of our builds. Put on one zero, their energies agreed within 0.13 meV per atom in nine of ten, but about one magnetic run in fifty ended in another state."}}, "run_times": {"relaxation_and_ground_state": ["The learned potential PET-MAD, first guess at the structure, which DFT may not use (12 atoms): 9 s on 4 vCPUs (AMD EPYC).", "r²SCAN+rVV10 single point, 2 runs (12 atoms): 21 s (32 k-points, spin-polarised) and 27 s (120 k-points) on 4 vCPUs (Intel Xeon).", "r²SCAN+rVV10 relaxation (12 atoms, 32 k-points, 7 steps): 26 s on 4 vCPUs (Intel Xeon).", "r²SCAN+rVV10 single point with band energies (12 atoms, 32 k-points, bands at 57 k-points): 12 s on 16 vCPUs (Intel Xeon).", "r²SCAN+rVV10 single point with band energies (12 atoms, 32 k-points, bands at 8 k-points): 16 s on 4 vCPUs (Intel Xeon).", "Together these used 9.8 vCPU-minutes."]}}